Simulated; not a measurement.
{"material": "A free film of tetragonal (P4₂/nmc) Hf0.5Zr0.5O2 with (101) faces, 5 layers of cations thick, at its crystal's own lattice, with 3 × (NH3 taken up) on each face of the cell", "series": ["A free film of tetragonal (P4₂/nmc) Hf0.5Zr0.5O2 with (101) faces, 5 layers of cations thick, at its crystal's own lattice, with both faces ended alike. What changes is the ending.", "A free film of a compound in the phase tetragonal (P4₂/nmc) with (101) faces, 5 layers of cations thick, at its crystal's own lattice, with 3 × (NH3 taken up) on each face of the cell. What changes is the compound.", "A free film of Hf0.5Zr0.5O2 with faces that come from the fluorite cube's {111}, 5 layers of cations thick, at its crystal's own lattice, with 3 × (NH3 taken up) on each face of the cell. What changes is the phase and its face.", "A free film of tetragonal (P4₂/nmc) Hf0.5Zr0.5O2 with (101) faces, 5 layers of cations thick, at its crystal's own lattice, with n × (NH3 taken up) on each face of the cell. What changes is the number n."], "method": "Plane-wave PAW DFT in VASP 6.6.1, with static nuclei and a 600 eV cutoff, on a neutral periodic film of Hf10Zr10O40H18N6 with 14 Å of vacuum and a dipole correction. It was cut from the crystal's r²SCAN+rVV10 structure (indexed on a cell of 3.580, 3.580 and 5.181 Å at 90.0°, 90.0° and 90.0°), with a face of 7.159 × 7.243 Å at 60.4°. Hf and Zr fill alternate planes, which cross the film. Energies are on a 1×2 k-mesh that is shifted off Γ. Levels are on a 2×2 one with Γ, which can miss a band's edge, and so are HSE06's energies, as differences from r²SCAN+rVV10's. One-shot HSE06 is HSE06's energy and levels on r²SCAN+rVV10's orbitals, without self-consistency. There is no vibrational energy, substrate or electrode. The learned potential PET-MAD, with an electrostatic term of ours, relaxed 1492 arrangements of a face on 1 cut of the crystal, with the inside held, and then 48 whole films. It also relaxed 7 starts made from the forms that like films take at another thickness or strain, in a smaller cell or in a like compound, or from its own with Hf and Zr exchanged. This film comes from such a start. With steps from PET-MAD, r²SCAN+rVV10 relaxed 9 structures, and this is the lowest that keeps the phase. The others ended +0.05, -0.08, +0.17, +0.19, -0.21, -0.24, +0.35 and +0.36 eV from it. No larger cell was searched, and no other phase unless this film or a like one fell into it. Every atom was free, with no symmetry. The other functionals' values are single points on that structure and on its crystal's. By our own marks, a film keeps its phase if at most a twentieth of its middle layers' bonds break, as few are new, and as vectors they lie within 0.3 Å of the crystal's on average, and keep 40% of the differences between their lengths. A bond that moves by over 1.2 Å counts as broken.", "known_errors": ["r²SCAN+rVV10's adsorption energies of water, with no vibrations, against 10 heats measured on oxides' powders: 39% off on average (our mark is 25%), and 10 are too large in size; the changes between them are 59% off (mark 50%), and 26 of 33 go the right way. This missed our marks.", "r²SCAN+rVV10's adsorption energies of water and ammonia, with no vibrations, against 6 from thermal desorption off single faces of TiO2 and MgO: 24% off on average (our mark is 25%), and 5 are too large in size; the changes between them are 40% off (mark 50%), and 6 of 6 go the right way. This met our marks.", "r²SCAN+rVV10's surface energies with water, against 7 measured on powders: 62% off on average (our mark is 25%), and 0 are too large in size; the changes between them are 92% off (mark 50%), and 13 of 17 go the right way. This missed our marks.", "The crystals' ionisation energies in HSE06, one-shot or self-consistent, against 9 from photoemission on oxides and GaN: 7% off on average (our mark is 10%), and 3 are too large in size; the changes between them are 71% off (mark 50%), and 24 of 27 go the right way. This missed our marks.", "A search with twice the effort, from another seed, found a lower form, by over 0.02 J/m², in 3 of 34 films with an ending or moved ions that keep their phase. The largest gain was 0.09 J/m², or 8% of their mean surface energy.", "The records give the forms so found, but a film with no such start may have missed as much.", "With hydrogen on the faces, the levels depend on which of several nearly tied arrangements is lowest. In 33 of our first 94 watered films with several forms, those within 0.1 eV of each other differed by over 0.5 eV in the vacuum's step, and by up to 1.9 eV, or 30% of an ionisation energy.", "In PBEsol, Quantum ESPRESSO's energies for each area differ from VASP's by 1.1% on average, in 82 of our bare films.", "On average over the 306 of our bare Hf0.5Zr0.5O2 films that had both, one-shot HSE06 differs from self-consistent HSE06 by 0.2% in the energy for each area, +0.05 eV (+0.6%) in the ionisation energy and +0.13 eV (+2.4%) in the gap."], "doubts": ["Some of these results are doubtful; see the notes after them."], "thickness_at_the_crystal's_density_nm": 1.47, "r²SCAN+rVV10_phase": "Of the 64 bonds that its middle has as cut, it has broken 2, and it has made 0 new. As vectors they lie 0.19 Å from the crystal's, and have 100% of the differences between their lengths. The coordination there is 6.5. So it keeps its phase. It is only metastable, as another film that was found lies 0.24 eV a cell (12 meV per cation) lower in r²SCAN+rVV10, at the same lattice. Of the 64 bonds that that one's middle has as cut, it has broken 8, and it has made 0 new. As vectors they lie 0.46 Å from the crystal's, and have 124% of the differences between their lengths. The coordination there is 6.6. So it has left its phase, as it was cut. Of the compound's crystals that we calculated, each turned and strained to fit, the nearest to its middle is polar orthorhombic (Pca2₁), with the atoms a root-mean-square 0.09 Å off, and the next is tetragonal (P4₂/nmc), at 0.35 Å.", "energies": {"about": "The film's energy over that of its crystal and the gases, for the area of its two faces, so it's their mean. The cell takes up 6 NH3, as free molecules at 0 K.", "surface_energy_J_per_m2": {"r²SCAN+rVV10": 0.402, "r²SCAN": 0.335, "PBEsol": 0.228, "LDA": 0.067, "one-shot HSE06": 0.373, "spread_as_percent_of_the_main_value": 83}, "the_compound's_usual_phase": "monoclinic (P2₁/c)", "the_film's_energy_over_that_phase's_crystal_and_the_gases_meV_per_cation": {"r²SCAN+rVV10": 207.9, "r²SCAN": 208.5, "PBEsol": 170.8, "LDA": 103.6, "one-shot HSE06": 230.7}, "its_own_crystal's_part_of_that_meV_per_cation": {"r²SCAN+rVV10": 94.9, "r²SCAN": 114.1, "PBEsol": 106.6, "LDA": 84.7, "one-shot HSE06": 125.9}, "coverage": "6.65 × (NH3 taken up) per nm²", "energy_of_the_change_from_the_bare_film_eV": {"for": "each (NH3 taken up)", "r²SCAN+rVV10": -1.037, "r²SCAN": -0.882, "PBEsol": -0.927, "LDA": -1.291, "one-shot HSE06": -0.757, "methods_agree_on_the_sign": "yes"}}, "r²SCAN+rVV10_stress": {"about": "The film's stress beyond its crystal's, as the mean of its two faces. It's positive where a face would shrink, and x is along the cell's first axis.", "surface_stress_N_per_m": {"xx": 0.04, "yy": -1.58, "xy": 1.16}}, "levels_eV": {"the_top's_vacuum_over_the_bottom's": {"r²SCAN+rVV10": -0.08, "r²SCAN": -0.08, "PBEsol": -0.07, "LDA": -0.07}, "about_the_edges": "Against the vacuum beside each face. The film's own edges are its last filled and first empty levels, wherever in the film they lie. The crystal's edges are those of the bulk, placed by the mean potential at the middle layers' cations, so they leave out surface states and confinement.", "the_film's_own_edges": {"r²SCAN+rVV10": {"top": {"ionisation_energy": 4.33, "electron_affinity": 0.61}, "bottom": {"ionisation_energy": 4.41, "electron_affinity": 0.69}, "gap": 3.72}, "one-shot HSE06": {"top": {"ionisation_energy": 5.07, "electron_affinity": 0.68}, "bottom": {"ionisation_energy": 5.15, "electron_affinity": 0.76}, "gap": 4.39}}, "the_crystal's_edges": {"r²SCAN+rVV10": {"top": {"ionisation_energy": 5.14, "electron_affinity": 0.32}, "bottom": {"ionisation_energy": 5.22, "electron_affinity": 0.4}, "gap": 4.82}, "one-shot HSE06": {"top": {"ionisation_energy": 5.85, "electron_affinity": -0.19}, "bottom": {"ionisation_energy": 5.93, "electron_affinity": -0.11}, "gap": 6.03}}, "change_in_the_crystal's_ionisation_energy_from_the_bare_film_as_the_faces'_mean": {"r²SCAN+rVV10": -2.46, "one-shot HSE06": -2.45, "methods_agree_on_the_sign": "yes"}}, "r²SCAN+rVV10_structure": {"about": "Coordinations are Hoppe's effective ones, with their weighted bond lengths. An anion's charge is Bader's, with its hydrogens'. A face's anions are those down to 1.2 Å under its outer layer of cations.", "space_group_within_0.05_A": "P1", "its_cut_leaves_two_like_faces": true, "the_crystal": {"coordination": 6.7, "bond_A": 2.15, "bader_charge_e": 2.68, "anions": ["8 O on 4 cations at 2.22 Å, -1.34 e"]}, "layers_of_cations_from_the_top": {"coordination": [6.5, 6.5, 6.5, 6.6, 6.5], "bond_A": [2.137, 2.128, 2.14, 2.129, 2.139], "bader_charge_e": [2.65, 2.67, 2.68, 2.67, 2.65]}, "spacings_between_them_A": [2.955, 2.954, 2.962, 2.962], "their_changes_from_the_crystal's_percent": [0.3, 0.3, 0.6, 0.6], "each_face's_anions_and_any_foreign_ones_inside": {"top": ["3 NH3 on 1 cation at 2.40 Å, +0.03 e", "2 O on 2 cations at 2.05 Å, -1.31 e", "4 O on 3 cations at 2.12 Å, -1.33 e", "2 O on 4 cations at 2.20 Å, -1.34 e"], "bottom": ["3 NH3 on 1 cation at 2.41 Å, +0.03 e", "2 O on 2 cations at 2.05 Å, -1.30 e", "4 O on 3 cations at 2.12 Å, -1.33 e", "2 O on 4 cations at 2.19 Å, -1.34 e"]}, "cell_A": [[7.159, 0.0, 0.0], [3.58, 6.297, 0.0], [0.0, 0.0, 32.2]], "fractional_positions": {"H": "0.3626 0.8090 0.7827; 0.3782 0.0273 0.7803; 0.8354 0.4119 0.7698; 0.2308 0.3829 0.7689; 0.2240 0.6124 0.7596; 0.6296 0.3769 0.7593; 0.5569 0.8166 0.7549; 0.8767 0.1865 0.7448; 0.0218 0.5815 0.7418; 0.3994 0.0668 0.2557; 0.5496 0.4706 0.2544; 0.8724 0.8305 0.2443; 0.1992 0.0319 0.2386; 0.7947 0.2858 0.2375; 0.5874 0.2526 0.2271; 0.1972 0.2555 0.2260; 0.0573 0.6116 0.2222; 0.0740 0.8291 0.2173", "N": "0.3970 0.9001 0.7638; 0.7755 0.3487 0.7493; 0.1906 0.5017 0.7481; 0.2317 0.1457 0.2485; 0.6511 0.3098 0.2481; 0.0343 0.7447 0.2370", "O": "0.7976 0.6981 0.7198; 0.0055 0.9770 0.7123; 0.4681 0.0994 0.7026; 0.4224 0.6255 0.6991; 0.0832 0.3078 0.6796; 0.6528 0.2693 0.6642; 0.0782 0.6831 0.6523; 0.6052 0.7722 0.6506; 0.1937 0.9820 0.6270; 0.3368 0.3435 0.6149; 0.8111 0.4133 0.6117; 0.7695 0.9569 0.6115; 0.4355 0.6272 0.5777; 0.9666 0.6003 0.5708; 0.9755 0.0654 0.5633; 0.4440 0.0340 0.5627; 0.6153 0.2882 0.5290; 0.1078 0.2747 0.5251; 0.1362 0.7282 0.5192; 0.6495 0.7054 0.5175; 0.7620 0.9622 0.4810; 0.2743 0.9322 0.4797; 0.3152 0.3752 0.4757; 0.8341 0.3706 0.4679; 0.9924 0.6333 0.4369; 0.4527 0.5814 0.4361; 0.4492 0.0578 0.4288; 0.9794 0.0371 0.4187; 0.6568 0.6937 0.3881; 0.6014 0.2439 0.3862; 0.0839 0.3208 0.3843; 0.2331 0.6653 0.3716; 0.8198 0.8779 0.3476; 0.3521 0.9739 0.3473; 0.7698 0.3852 0.3354; 0.3376 0.3517 0.3148; 0.0045 0.0245 0.3004; 0.9499 0.5571 0.2966; 0.4194 0.6775 0.2880; 0.6235 0.9527 0.2787", "Zr": "0.2800 0.9556 0.6891; 0.7900 0.9277 0.6804; 0.6403 0.2668 0.5933; 0.1323 0.2459 0.5902; 0.4515 0.5805 0.5003; 0.9693 0.5753 0.4990; 0.7678 0.9114 0.4099; 0.3053 0.8818 0.4054; 0.1018 0.2437 0.3177; 0.6652 0.1642 0.3155", "Hf": "0.7556 0.4882 0.6823; 0.3218 0.4105 0.6806; 0.1140 0.7713 0.5933; 0.6501 0.7453 0.5885; 0.9560 0.0846 0.4996; 0.4462 0.0735 0.4994; 0.2891 0.4081 0.4107; 0.7814 0.3819 0.4043; 0.6349 0.7247 0.3193; 0.1448 0.6946 0.3100"}}, "notes_on_the_results": {"doubts": ["The bare film that its change counts from is only metastable, 0.03 J/m² over one that has left the phase, in r²SCAN+rVV10.", "No barrier towards the lower film was calculated, so this one may only rest on a shoulder on the way there."]}, "run_times": ["a crystal's r²SCAN+rVV10 relaxation in VASP, with steps from PET-MAD, 5 runs (12 to 24 atoms): 246 to 776 s each on 16 vCPUs (AMD EPYC, Intel Xeon).", "a search of the faces with the learned potential PET-MAD, 5 runs (60 to 84 atoms): 301 to 1,990 s each on 16 vCPUs (AMD EPYC, Intel Xeon).", "a film's r²SCAN+rVV10 relaxation in VASP, with steps from PET-MAD, 16 runs (60 to 84 atoms): 713 to 2,306 s each on 16 vCPUs (AMD EPYC, Intel Xeon).", "relaxations with the learned potential PET-MAD, 4 runs (60 to 84 atoms): 64 to 134 s each on 8 vCPUs (AMD EPYC, Intel Xeon).", "a film's single points in VASP, in r²SCAN+rVV10, r²SCAN, PBEsol and the LDA, with Bader's charges by critic2, 2 runs (60 to 84 atoms): 989 to 1,803 s each on 16 vCPUs (AMD EPYC).", "a film's one-shot HSE06 single point in VASP, after one in r²SCAN+rVV10 (84 atoms): 1,259 s on 32 vCPUs (Intel Xeon).", "a crystal's single points in VASP, in r²SCAN+rVV10, r²SCAN, PBEsol and the LDA, with Bader's charges by critic2 (12 atoms): 261 s on 8 vCPUs (AMD EPYC).", "a crystal's one-shot HSE06 single point in VASP, after one in r²SCAN+rVV10, 3 runs (12 atoms): 203 to 313 s each on 8 vCPUs (AMD EPYC).", "a crystal's single points in VASP, in r²SCAN+rVV10, r²SCAN, PBEsol and the LDA, with Bader's charges by critic2, 2 runs (12 atoms): 192 to 322 s each on 16 vCPUs (AMD EPYC).", "a film's one-shot HSE06 single point in VASP, after one in r²SCAN+rVV10 (60 atoms): 1,426 s on 16 vCPUs (AMD EPYC).", "a molecule's r²SCAN+rVV10 relaxation in VASP, and its single points in the other functionals (4 atoms): 344 s on 16 vCPUs (Intel Xeon)."]}